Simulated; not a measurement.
{"formula": "ThPo2I2", "space_group": "C2/m", "property": "Bader charges", "method": {"name": "r²SCAN+rVV10, with Bader's analysis of the density", "program": "our DFT code", "known_error": "In our tests on over 100 crystals, our DFT code's and VASP's mean charges of an element differed by 0.01 e in the median, and by about 0.3 e at most, in perchlorates, where our DFT code's match a calculation with all the electrons."}, "notes": ["A Bader charge is not an oxidation state: in a salt it's usually smaller, and in an alloy it also counts how the atoms share the space.", "Our own script averages the atoms' charges, and gives any maximum of the density on a bond between two like atoms of a non-metal or metalloid to those atoms.", "The values leave out spin–orbit coupling.", "The remaining notes are on the crystal's structure and ground state.", "Nearly all the compounds of Po from which the hull is built are copies of like elements' compounds, so a missing competing phase is likelier than usual.", "The ground state's two gaps alone don't show whether spin–orbit coupling has inverted the bands.", "Without spin–orbit coupling, the gap in r²SCAN+rVV10 of a compound of Pb, Bi or Po can be far wider than the real one, as it is in PbTe and Bi₂Te₃.", "With spin–orbit coupling a gap in r²SCAN+rVV10 is usually too narrow, unless the bands are inverted, so it needn't be nearer the real one than the gap without."], "structure": {"cell": {"a": 7.739, "b": 14.581, "c": 7.834, "beta": 111.4}, "sites": [["Th", "4g", 0, 0.1429, 0], ["Po", "4i", 0.1324, 0, 0.354], ["Po", "4i", 0.354, 0, 0.1218], ["I", "8j", 0.2249, 0.2103, 0.7466]], "relaxed_in": "r²SCAN+rVV10", "starting_structure": "a guess, made by putting other elements into another crystal's structure, with its cell estimated from like compounds, by learned potentials and a fit to DFT's volumes"}, "values": {"mean_charges_e": {"Th": 2.01, "Po": -0.4, "I": -0.6}, "mean_basin_volumes_Å3": {"Th": 23.4, "Po": 44.7, "I": 45.6}}, "ground_state": {"method": "r²SCAN+rVV10", "program": "our DFT code", "energy_above_hull_meV_per_atom": 0, "magnetic_order": "none"}, "run_times": {"this_property": ["Our DFT code, r²SCAN+rVV10 single point with Bader charges (10 atoms, 108 k-points): 11 s on 16 vCPUs (AMD EPYC)."]}}